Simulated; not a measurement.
{"formula": "AgGeO(AsO4)", "space_group": "C2/c", "property": "band gap", "method": {"name": "HSE06, without phonons or spin–orbit coupling, but for the values that name the coupling", "program": "dft", "known_error": "In our tests on 80 compounds of Cu or Ag, HSE06 missed the measured gap by 0.35 eV on average, and was usually too narrow."}, "notes": ["Coordinates of k are in the reciprocal axes of the conventional cell."], "structure": {"cell": {"a": 6.707, "b": 8.81, "c": 6.83, "beta": 113.94}, "sites": [["Ag", "4e", 0, 0.334, 0.25], ["Ge", "4a", 0, 0, 0], ["As", "4e", 0, 0.6884, 0.25], ["O", "4e", 0, 0.0656, 0.25], ["O", "8f", 0.104, 0.2001, 0.6109], ["O", "8f", 0.195, 0.4262, 0.9226]], "relaxed_in": "r²SCAN", "starting_structure": "a calculated one from the Alexandria database"}, "values": {"band_gap_eV": 2.35, "gap_type": "indirect", "valence_top_at": "zone-boundary point k = (0, 1, 0)", "conduction_bottom_at": "Γ", "least_direct_gap_eV": 2.5, "least_direct_gap_at": "Γ", "band_gap_with_spin_orbit_eV": 2.3}, "ground_state": {"method": "r²SCAN", "program": "dft", "energy_above_hull_meV_per_atom": 40, "band_gap_eV": 1.08, "magnetic_order": "none"}, "notes_on_the_results": {"notes": ["The gap with spin–orbit coupling is HSE06's, less the 0.05 eV that the coupling takes from the gap in r²SCAN on this structure."]}, "run_times": {"this_property": ["HSE06 single point with band energies (16 atoms, 84 k-points, bands at 6 k-points): 29 s on 16 vCPUs (AMD EPYC).", "r²SCAN+SOC single point with band energies (16 atoms, 48 k-points, with a search for the band edges over many further k-points): 15 s on 16 vCPUs (AMD EPYC).", "Together these used 12 vCPU-minutes.", "Of these, the runs added for a study of the band edges with spin–orbit coupling (methods run: r²SCAN+SOC) used 4.0 vCPU-minutes.", "A calculation may also rest on runs that weren't added for it."]}}